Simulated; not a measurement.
{"title": "Selective deposition: the packing of a layer of AcOH [acetic acid] on bare Co(0001)", "series": [{"series": "Selective deposition: a layer of AcOH [acetic acid] on each surface", "what_changes": "the surface"}, {"series": "Selective deposition: a layer of each inhibitor on bare Co(0001)", "what_changes": "the inhibitor"}], "layer": "a layer of C₂H₃O₂ from AcOH, held by O–Co bonds", "equation": "AcOH → C₂H₃O₂* + ½ H₂", "notation": "A star marks what is bound to the surface.", "method": {"slab": "The slab was cut from the bulk crystal, with 4 atomic layers. The lowest 2 are held at the bulk's places. Its pattern was then repeated in a wider cell. For this record DFT relaxed all but the 56 held atoms of the slab's 112 (Co₁₁₂), in a periodic cell of 13.03 by 13.03 Å at 120° (1.47 nm²) that is 22.5 Å high.", "dft": "Plane-wave PAW DFT, with a cutoff of 540 eV (around which the plane waves fade out), a 2×2 mesh of k-points shifted from Γ by 0.5 and 0.5 of a step, Gaussian smearing of 0.2 eV and a dipole correction. Each gas is one molecule in a box, at the same cutoff. Structures were converged on r²SCAN+rVV10's own forces, nearly always to 0.04 eV/Å, and to 0.1 unless a doubt says otherwise, by our optimiser, in which a learned potential only chooses the next point. Each energy is then a single point with a search for lower electronic states, magnetic ones included. That search keeps the slab's magnetic order.", "form": "Its form is the product of a first reaction on the clean face: scission of its O–H bond. Our rule on r²SCAN+rVV10's rates picked it as the likeliest to last, of the forms that were calculated. The hydrogen that it leaves on the face is taken to go as H₂, with no barrier calculated. The fragment may well go on to lose more, which this layer leaves out.", "search": "Molecules were added one at a time, from 1077 starts in all, which the potential PET-MAD (PET-MAD-S 1.6, learned from r²SCAN without spin), with D3(BJ) added, relaxed and ranked. The molecules could change their sites, and evenly spaced starts were tried too. The best were also annealed from 450 K with a second learned potential. At each listed coverage DFT took a few steps from the best few of each search, and relaxed the lowest. A lower packing may exist."}, "known_errors": ["This method's transition states missed our check against measurements: r²SCAN+rVV10 put 18 of 19, mostly of small molecules on silicon and metals, lower against the gas than experiments do, and was off by 0.38 eV on average (76% of their mean size, or 3.7 decades in a rate at 250 °C), and rev-vdW-DF2 by 0.30 eV (59%). A second check judged r²SCAN+rVV10's mean errors by pass marks that we fixed beforehand. Its measurements are mostly of small molecules, and its desorptions mostly of weakly bound ones, near 200 K. The 55 free-energy barriers to desorption from metals were 22% off, mostly too high, which passes, but is no better than guessing one value for all (rev-vdW-DF2 was 30% off, mostly too low, and misses). Without Au and Ag r²SCAN+rVV10's error is 32%, which would miss. The 31 on bare oxides and graphite were 18% off, which passes (rev-vdW-DF2 was 29% off, and misses). The 20 prefactors of desorption were 1.5 decades off, mostly too high, which only just passes, but is no better than guessing one value for all. The 16 free-energy barriers to a first reaction on metals were 26% off, mostly too low, which misses (rev-vdW-DF2 was 26% off, mostly too low, and misses). The 14 free-energy barriers to a layer's decomposition on metals were 51% off, mostly too high, which misses, and is no better than guessing one value for all (rev-vdW-DF2 was 50% off, and misses). The worst was four times too high, in a perfect layer that left its fragments no free site, and 3 more layers gave no value. The 10 chances that a precursor reacts at a collision were 4.2 decades off, too high in 8, which misses, and is no better than guessing one value for all (rev-vdW-DF2 was 4.0 decades off, too high in 8, and misses). About half of those references are our estimates from the dose that saturates a face, whereas the calculation is for its best site. The 12 chances that H₂ or CH₄ reacts at a collision with a metal were 1.6 decades off, too high in 12, which passes (rev-vdW-DF2 was 1.0 decades off, too high in 10, and passes). The 43 full layers' densities were 27% off, which misses. On metals the outcome was right for 42 of 43 molecules that react on heating, and 18 of 27 that leave whole, which misses. Another 5 of its slowest cases hadn't ended. No rate was checked for a precursor of Mo, Ru or Hf, on a native oxide, or for any precursor on a layer.", "Of 30 random early layers that were searched again, twice as hard and from another seed, 28 (nine on conductors) were compared in r²SCAN+rVV10, as the other two had since been given another form. The full layer's count changed in 10 (36%), by one molecule in seven and by two in three, so its density is rough. At the same coverage the mean energy of adding moved by 0.05 eV on average (4% of its mean size), either way. The first molecule's moved by over 0.1 eV in five, and by 0.69 eV (32%) at most.", "Every molecule takes one form, that of the first on the clean face, and counts only if it lies about as close to the face as that. Later reactions, such as further bonds to the face or cross-links, are left out, as are the barriers to adding each molecule. The cell holds a whole number of molecules, so the density comes in steps of 0.68 per nm². A real layer has disorder and gaps that so small a cell can't show.", "Energies are electronic ones, extrapolated to no smearing, with no zero-point, thermal or entropy terms and no spin–orbit coupling. They hold for this slab and coverage, and the slab's size wasn't varied for this case.", "These are calculated steps on ideal slabs, and no forecast of whether or where a film grows, even where the methods agree. A rule that we built on such steps called 22 of 50 published cases of selective deposition rightly (44%), where always saying “no selectivity” gets 25."], "coverages": {"about": "An energy of adding is the equation's, for each molecule that was added since the row before, and is negative where that is favourable. Heights are those of each molecule's top atom above the clean face's four highest heavy atoms. The hidden share and the widest opening (a circle's diameter) are of the molecules' van der Waals spheres, seen from straight above. The spacing is the mean distance to the nearest molecule's foot. Charges are Bader's, for each molecule's largest fragment. All but the energies are r²SCAN+rVV10's.", "in_order": [{"molecules": 0, "per_nm2": 0.0, "dipole_e_Å": 0.04, "cell's_moment_muB": 200.0, "work_function_eV": 5.09}, {"molecules": 1, "per_nm2": 0.7, "energy_of_adding_eV": {"r²SCAN+rVV10": -1.2, "rev-vdW-DF2": -0.88, "optB88-vdW": -0.98, "RPBE": -0.07}, "bonds_to_the_face": {"O–Co": {"for_each_molecule": 3.0, "mean_Å": 2.06}}, "heights_Å": [4.6], "spacing_Å": 13.0, "hidden_share": 0.11, "widest_opening_Å": 10.6, "charge_e": -0.66, "dipole_e_Å": 0.48, "cell's_moment_muB": 200.4, "work_function_eV": 4.55}, {"molecules": 2, "per_nm2": 1.4, "bonds_to_the_face": {"O–Co": {"for_each_molecule": 2.5, "mean_Å": 2.03}}, "heights_Å": [4.6, 4.6], "spacing_Å": 4.1, "hidden_share": 0.21, "widest_opening_Å": 8.4, "charge_e": -0.67, "dipole_e_Å": 0.73, "cell's_moment_muB": 200.7, "work_function_eV": 4.25}, {"molecules": 3, "per_nm2": 2.0, "bonds_to_the_face": {"O–Co": {"for_each_molecule": 2.3, "mean_Å": 2.01}}, "heights_Å": [4.6, 4.6, 4.6], "spacing_Å": 4.2, "hidden_share": 0.32, "widest_opening_Å": 8.3, "charge_e": -0.67, "dipole_e_Å": 0.92, "cell's_moment_muB": 200.9, "work_function_eV": 4.01}, {"molecules": 4, "per_nm2": 2.7, "bonds_to_the_face": {"O–Co": {"for_each_molecule": 2.2, "mean_Å": 2.01}}, "heights_Å": [4.6, 4.6, 4.6, 4.6], "spacing_Å": 4.2, "hidden_share": 0.43, "widest_opening_Å": 6.0, "charge_e": -0.67, "dipole_e_Å": 1.09, "cell's_moment_muB": 201.1, "work_function_eV": 3.81}, {"molecules": 6, "per_nm2": 4.1, "bonds_to_the_face": {"O–Co": {"for_each_molecule": 2.3, "mean_Å": 2.02}}, "heights_Å": [4.5, 4.5, 4.6, 4.6, 4.6, 4.6], "spacing_Å": 3.8, "hidden_share": 0.64, "widest_opening_Å": 4.5, "charge_e": -0.67, "dipole_e_Å": 1.4, "cell's_moment_muB": 201.8, "work_function_eV": 3.43}, {"molecules": 7, "per_nm2": 4.8, "bonds_to_the_face": {"O–Co": {"for_each_molecule": 2.3, "mean_Å": 2.02}}, "heights_Å": [4.6, 4.6, 4.6, 4.6, 4.6, 4.6, 4.6], "spacing_Å": 4.0, "hidden_share": 0.75, "widest_opening_Å": 4.0, "charge_e": -0.67, "dipole_e_Å": 1.47, "cell's_moment_muB": 202.0, "work_function_eV": 3.34}, {"molecules": 8, "per_nm2": 5.4, "bonds_to_the_face": {"O–Co": {"for_each_molecule": 2.5, "mean_Å": 2.05}}, "heights_Å": [4.5, 4.5, 4.5, 4.5, 4.6, 4.6, 4.6, 4.6], "spacing_Å": 3.6, "hidden_share": 0.85, "widest_opening_Å": 1.6, "charge_e": -0.68, "dipole_e_Å": 1.63, "cell's_moment_muB": 202.0, "work_function_eV": 3.15}, {"molecules": 9, "per_nm2": 6.1, "bonds_to_the_face": {"O–Co": {"for_each_molecule": 2.6, "mean_Å": 2.05}}, "heights_Å": [4.4, 4.5, 4.5, 4.5, 4.5, 4.5, 4.6, 4.6, 4.6], "spacing_Å": 3.4, "hidden_share": 0.93, "widest_opening_Å": 1.3, "charge_e": -0.67, "dipole_e_Å": 1.72, "cell's_moment_muB": 202.4, "work_function_eV": 3.04}, {"molecules": 10, "per_nm2": 6.8, "is": "the full layer", "bonds_to_the_face": {"O–Co": {"for_each_molecule": 2.7, "mean_Å": 2.07}}, "heights_Å": [4.4, 4.5, 4.5, 4.5, 4.5, 4.5, 4.6, 4.6, 4.6, 4.6], "spacing_Å": 3.4, "hidden_share": 0.98, "widest_opening_Å": 0.8, "charge_e": -0.67, "dipole_e_Å": 1.85, "cell's_moment_muB": 202.9, "work_function_eV": 2.88}, {"molecules": 11, "per_nm2": 7.5, "is": "one more than the full layer", "bonds_to_the_face": {"O–Co": {"for_each_molecule": 2.3, "mean_Å": 2.01}}, "heights_Å": [4.5, 4.5, 4.5, 4.5, 4.5, 4.5, 4.5, 4.5, 4.5, 4.6, 4.6], "spacing_Å": 3.2, "hidden_share": 0.99, "widest_opening_Å": 0.5, "charge_e": -0.65, "dipole_e_Å": 1.67, "cell's_moment_muB": 203.0, "work_function_eV": 3.09}]}, "full_layer": {"criterion": "By our own criterion the layer is full once further molecules would each gain over 0.9 eV less than the first, on average. That is, roughly and within bounds of our own, how much more weakly a molecule could bind and still be taken up and stay at 200 °C.", "molecules": 10, "per_nm2": 6.8, "count_by_each_method_among_the_listed_coverages": {"r²SCAN+rVV10": 10, "rev-vdW-DF2": 10, "optB88-vdW": 11, "RPBE": 8}}, "values": [{"quantity": "the energy of adding the first molecule", "eV": {"r²SCAN+rVV10": -1.2, "rev-vdW-DF2": -0.88, "optB88-vdW": -0.98, "RPBE": -0.07}}, {"quantity": "the mean energy of adding a molecule, up to the full layer", "eV": {"r²SCAN+rVV10": -1.17, "rev-vdW-DF2": -0.89, "optB88-vdW": -1.05, "RPBE": 0.24}}], "notes": ["On a 3×3 mesh of k-points, r²SCAN+rVV10 moves the first molecule's energy by +0.01 eV (1%).", "On a 3×3 mesh of k-points, r²SCAN+rVV10 moves the full layer's mean energy by +0.00 eV (0%)."], "structure": {"about": "The full layer as r²SCAN+rVV10 relaxed it, in Å, without the hydrogens on carbon. The vacuum lies along +z.", "cell_in_the_plane": [[13.03, 0.0], [-6.52, 11.29]], "molecules": ["C 9.01 3.36 15.91; C 9.34 3.39 14.45; O 10.14 4.23 14.01; O 8.73 2.53 13.71", "C 7.54 7.43 15.90; C 7.77 7.16 14.45; O 7.63 8.18 13.66; O 8.07 6.03 14.05", "C 11.91 -0.94 15.98; C 11.89 -1.23 14.51; O 12.53 -0.39 13.77; O 11.28 -2.22 14.06", "C 1.99 1.08 15.89; C 2.18 0.77 14.44; O 2.04 1.78 13.64; O 2.44 -0.38 14.05", "C -0.35 3.98 15.96; C -0.21 3.62 14.51; O 0.49 4.43 13.79; O -0.77 2.61 14.05", "C -2.02 8.09 16.09; C -2.12 8.02 14.59; O -1.97 9.10 13.97; O -2.33 6.90 14.05", "C 1.76 10.52 16.12; C 1.73 10.53 14.61; O 2.76 10.97 14.02; O 0.71 10.08 14.05", "C 5.55 1.51 16.11; C 5.48 1.58 14.61; O 5.84 2.65 14.04; O 5.07 0.55 14.01", "C 4.83 5.10 15.99; C 4.53 5.10 14.53; O 5.25 5.89 13.80; O 3.65 4.36 14.06", "C 1.88 6.90 15.85; C 1.53 7.14 14.42; O 0.36 7.34 14.06; O 2.53 7.11 13.59"], "atoms_of_the_face_that_they_are_bonded_to": "Co -4.20 8.33 11.97; Co 10.28 4.33 12.02; Co -2.31 6.74 12.08; Co -1.87 9.17 12.04; Co -0.95 2.63 12.02; Co -0.43 5.13 11.97; Co 0.03 7.53 12.03; Co 6.95 10.03 12.10; Co 0.96 1.12 11.91; Co 1.38 3.59 12.12; Co 1.90 5.95 11.90; Co 2.35 8.35 11.92; Co -3.75 10.74 12.03; Co 3.25 1.88 11.95; Co 3.70 4.26 12.02; Co 4.28 6.71 12.14; Co 4.64 9.10 12.02; Co 5.11 0.31 12.05; Co 5.62 2.72 12.05; Co 6.07 5.12 11.98; Co 6.56 7.57 11.91; Co 0.50 9.97 12.07; Co 7.94 3.49 11.96; Co 8.36 5.89 12.02; Co 2.83 10.78 12.04; Co 9.77 1.91 11.99; Co 11.66 0.29 11.97"}, "run_times": ["search for a layer's packing with the learned potential PET-MAD and D3(BJ), 12 runs (119 to 196 atoms): 143 to 975 s each on 32 vCPUs (AMD EPYC, Intel Xeon).", "r²SCAN+rVV10 relaxation, with the learned potential PET-OMat choosing the steps, 2 runs (112 atoms): 379 to 1,455 s each on 32 vCPUs (AMD EPYC, Intel Xeon).", "r²SCAN+rVV10 single point, with a search for lower electronic states, 15 runs (112 to 189 atoms): 325 to 1,970 s each on 32 vCPUs (AMD EPYC, Intel Xeon).", "anneals by molecular dynamics, and relaxations with a learned potential, and not DFT, 10 runs (119 to 189 atoms): 60 to 191 s each on one shared H100.", "r²SCAN+rVV10 start of a relaxation, with the learned potential PET-MAD choosing the steps, 50 runs (119 to 189 atoms): 456 to 4,857 s each on 32 vCPUs (AMD EPYC, Intel Xeon).", "r²SCAN+rVV10 relaxation, with the learned potential PET-MAD choosing the steps, 2 runs (175 atoms): 594 to 1,124 s each on 32 vCPUs (AMD EPYC).", "r²SCAN+rVV10 relaxation of a molecule in the DFT code, with the learned potential PET-MAD choosing the steps, 2 runs (2 to 8 atoms): 11 to 28 s each on 8 vCPUs (AMD EPYC).", "r²SCAN+rVV10 single point of a molecule in the DFT code, with a search for lower electronic states, 2 runs (2 to 8 atoms): 20 to 28 s each on 8 vCPUs (AMD EPYC).", "search for a layer's weakest molecule with the learned potential PET-MAD and D3(BJ) (182 atoms): 213 s on 16 vCPUs (Intel Xeon).", "rev-vdW-DF2 single point, with a search for lower electronic states, 12 runs (112 to 189 atoms): 216 to 928 s each on 32 vCPUs (AMD EPYC, Intel Xeon).", "optB88-vdW single point, with a search for lower electronic states, 12 runs (112 to 189 atoms): 187 to 958 s each on 32 vCPUs (AMD EPYC, Intel Xeon).", "RPBE single point, with a search for lower electronic states, 12 runs (112 to 189 atoms): 204 to 795 s each on 32 vCPUs (AMD EPYC, Intel Xeon).", "rev-vdW-DF2 single point of a molecule in the DFT code, with a search for lower electronic states, 2 runs (2 to 8 atoms): 15 to 18 s each on 8 vCPUs (AMD EPYC).", "optB88-vdW single point of a molecule in the DFT code, with a search for lower electronic states, 2 runs (2 to 8 atoms): 16 s each on 8 vCPUs (AMD EPYC).", "RPBE single point of a molecule in the DFT code, with a search for lower electronic states, 2 runs (2 to 8 atoms): 9 to 12 s each on 8 vCPUs (AMD EPYC).", "r²SCAN+rVV10 single point, with a search for lower electronic states (182 atoms): 2,577 s on 60 vCPUs (Intel Xeon)."]}